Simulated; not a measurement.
{"formula": "Sr3SnSe4", "space_group": "Pmm2", "property": "Bader charges", "method": {"name": "r²SCAN+rVV10, with Bader's analysis of the density", "program": "our DFT code", "known_error": "In our tests on over 100 crystals, our DFT code's and VASP's mean charges of an element differed by 0.01 e in the median, and by about 0.3 e at most, in perchlorates, where our DFT code's match a calculation with all the electrons."}, "notes": ["Sites are numbered by element in the order of the structure's list, and are given only where an element's atoms differ by 0.05 e or more.", "A Bader charge is not an oxidation state: in a salt it's usually smaller, and in an alloy it also counts how the atoms share the space.", "Our own script averages the atoms' charges, and gives any maximum of the density on a bond between two like atoms of a non-metal or metalloid to those atoms.", "The values leave out spin–orbit coupling."], "caution": "The crystal's structure or ground state is in some doubt; see the notes after the results.", "values": {"mean_charges_e": {"Sr": 1.5, "Sn": 0.9, "Se": -1.35}, "charges_of_unlike_sites_e": {"Se1": -1.51, "Se2": -1.08, "Se3": -1.41}, "mean_basin_volumes_Å3": {"Sr": 19.4, "Sn": 25.8, "Se": 38.7}}, "structure": {"cell": {"a": 4.365, "b": 12.399, "c": 4.412}, "sites": [["Sr", "1a", 0, 0, 0], ["Sr", "2h", 0.5, 0.2528, 0.4968], ["Sn", "1b", 0, 0.5, 0.014], ["Se", "1c", 0.5, 0, 0.4998], ["Se", "1d", 0.5, 0.5, 0.4311], ["Se", "2g", 0, 0.2526, 0.9985]], "relaxed_in": "r²SCAN+rVV10", "starting_structure": "a calculated one from the Open Quantum Materials Database"}, "ground_state": {"method": "r²SCAN+rVV10", "program": "our DFT code", "energy_above_hull_meV_per_atom": 20, "magnetic_order": "none"}, "notes_on_the_results": {"notes": ["The remaining notes are on the crystal's structure and ground state.", "At its size, the gap in r²SCAN+rVV10 is typically 20 to 40% too narrow, by our tests, and can be under half the real one."]}, "run_times": {"this_property": ["Our DFT code, r²SCAN+rVV10 single point with Bader charges (8 atoms, 144 k-points): 35 s on 4 vCPUs (AMD EPYC)."]}}